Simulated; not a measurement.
{"formula": "NaCd2MoF8", "space_group": "Cmmm", "property": "effective masses", "method": {"name": "r²SCAN+U without spin–orbit coupling or phonons, as the bare bands' conductivity masses, averaged over each edge's carriers at 300 K", "program": "The DFT code and BoltzTraP2 26.3.1"}, "notes": ["A carrier's mass is the harmonic mean over directions.", "The distance to the next band is the least at one k-point, among the states within 0.1 eV of the edge.", "A density-of-states mass is that of one band with both spins which would hold as many carriers.", "The moments are held in their order, which a real crystal may have lost at 300 K. Another order, even of nearly the same energy, can halve or double a heavy mass.", "These masses can depend strongly on the U, and with the same U two codes differed by a quarter in one of our tests. Real carriers in such a crystal may hop as small polarons, which are left out.", "The remaining notes are on the crystal's structure and ground state.", "The gap in r²SCAN+U may be too narrow, but a U on Mo or W can also open a gap in a crystal that is really a metal.", "r²SCAN+U can choose the wrong magnetic order, or give one to a crystal that really has none."], "caution": "Some of these results are doubtful; see the notes after them.", "structure": {"cell": {"a": 7.086, "b": 7.143, "c": 6.967}, "sites": [["Na", "2a", 0, 0, 0], ["Cd", "4l", 0, 0.5, 0.2439], ["Mo", "2d", 0, 0, 0.5], ["F", "4g", 0.3062, 0, 0], ["F", "4h", 0.2954, 0, 0.5], ["F", "8n", 0, 0.1903, 0.2776]], "relaxed_in": "r²SCAN+U (U = 2.7 eV on Mo)", "starting_structure": "a calculated one from the Alexandria database"}, "values": {"electron_mass_mₑ": 0.57, "electron_masses_by_direction_mₑ": {"along c": 0.54, "along a": 0.56, "along b": 0.61}, "electron_density_of_states_mass_mₑ": 0.36, "effective_density_of_conduction_states_at_300_K_per_cm3": 5.3e+18, "conduction_bottom_at": "Γ", "distance_to_the_next_conduction_band_of_its_spin_eV": 2.14, "distance_to_the_conduction_bottom_of_the_other_spin_eV": 0.14, "hole_mass_mₑ": 13, "hole_masses_by_direction_mₑ": {"along a": 5.9, "along b": 25, "along c": 34}, "hole_density_of_states_mass_mₑ": 12, "effective_density_of_valence_states_at_300_K_per_cm3": 1e+21, "valence_top_at": "Γ", "distance_to_the_next_valence_band_of_its_spin_eV": 0.0, "distance_to_the_valence_top_of_the_other_spin_eV": 2.15}, "ground_state": {"method": "r²SCAN+U", "program": "dft", "energy_above_hull_meV_per_atom": 28, "magnetic_order": "ferromagnetic", "kind_of_order_is_decided_in_this_method": false}, "notes_on_the_results": {"notes": ["The remaining notes are on the crystal's structure and ground state.", "The crystal's relaxation began in space group P2/m with 12 atoms in the primitive cell, and ended within 0.03 Å of the higher symmetry of space group Cmmm.", "The magnetic order is undecided, since the lowest states are too close to rank with confidence.", "The gap depends on the order: in r²SCAN+U and on the same k-points, another state, with opposed spins and no net moment, has a gap that is 0.07 eV wider."], "on_the_method": {"known_error": "We have no test on magnets or on bands as narrow as its holes', whose masses depend strongly on the functional and the U, and whose real carriers often hop as small polarons."}}, "run_times": {"this_property": ["r²SCAN+U single point with band energies, 5 runs (12 atoms, 240 k-points, spin-polarised): from 15 s (bands at 87 k-points) to 41 s (bands at 320 k-points) on 16 vCPUs, summing to 2.4 min.", "BoltzTraP2, band interpolation and Boltzmann transport (12 atoms, 5 bands, 475 irreducible k-points): 6 s on 4 vCPUs (Intel Xeon).", "Together these used 39 vCPU-minutes."]}}